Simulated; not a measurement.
{"formula": "K4AgNp3O12", "space_group": "Im-3m", "property": "relaxed structure and formation energy", "method": {"name": "r²SCAN+U (U = 1 eV on Np)", "program": "dft", "known_error": "On 18 oxides and halides of Np and Pu in our tests, each left out of the fit of its elements' energies, it missed measured formation enthalpies by 0.04 eV per atom on average, but, partly against estimated enthalpies, it put some halides 0.05 to 0.27 too low."}, "notes": ["A learned potential took the relaxation's first steps, and DFT finished it. No distortion of lower symmetry was looked for, except any that an order of spins or orbitals brings, so the crystal may be unstable against one.", "The values with spin–orbit coupling rest on a further run, with no atom moved and the spins started along c. All the others leave it out.", "The hull is built from a list of measured and predicted phases of these elements, in the same method. Most of those were relaxed by a learned potential and then loosely by DFT, which in a few left the potential's cell as it was.", "The energies of the metals with a U, and of O₂, F₂ and Cl₂, each have a shift that is fitted to measured formation enthalpies.", "The states at the Fermi level are averaged over about 0.1 eV.", "A label such as O1 counts that element's sites, in the structure's order.", "The formation energy is relative to bcc K, fcc Ag, Np's fitted energy and O₂'s fitted energy.", "Our list of phases has no other structure of this formula, so none was compared.", "The moments on neptunium are the spins alone, without the orbital moment, which opposes the spin and is usually as large or larger. The real moments on neptunium, and their order, may be quite different, or they may vanish.", "Neptunium has no stable isotope, so this crystal is radioactive.", "The formation energy isn't corrected for spin–orbit coupling.", "r²SCAN+U can choose the wrong magnetic order, or give one to a crystal that really has none."], "caution": "Some of these results are doubtful; see the notes after them.", "structure": {"cell": {"a": 8.516}, "sites": [["K", "8c", 0.25, 0.25, 0.25], ["Ag", "2a", 0, 0, 0], ["Np", "6b", 0, 0.5, 0.5], ["O", "12d", 0.25, 0, 0.5], ["O", "12e", 0.275, 0, 0]], "relaxed_in": "r²SCAN+U (U = 1 eV on Np)", "before_relaxation": {"source": "a calculated one from the Alexandria database", "space_group": "Im-3m", "cell": {"a": 8.656}, "sites": [["K", "8c", 0.25, 0.25, 0.25], ["Ag", "2a", 0, 0, 0], ["Np", "6b", 0, 0.5, 0.5], ["O", "12d", 0.25, 0, 0.5], ["O", "12e", 0.2811, 0, 0]]}}, "values": {"formation_energy_eV_per_atom": -2.491, "energy_above_hull_meV_per_atom": 15, "band_gap_eV": 0.0, "states_at_fermi_level_per_eV_per_atom": 0.17, "unenhanced_sommerfeld_coefficient_mJ_per_K2_per_mol_of_atoms": 0.41, "density_g_per_cm3": 6.28, "volume_Å3_per_atom": 15.44, "magnetic_order": "antiferromagnetic", "kind_of_order_is_decided_in_this_method": true, "net_moment_μB_per_formula_unit": 0.0, "band_gap_with_spin_orbit_eV": 0.0, "states_at_fermi_level_with_spin_orbit_per_eV_per_atom": 0.18, "dimensions_of_bonding": 3, "is_polar": false, "nearest_neighbours_Å": {"Np–O": 1.92, "Ag–O": 2.34, "K–O": 3.01}, "neighbours": {"K": "12 O (6 at 3.01 and 6 at 3.02 Å) [KO₁₂ cuboctahedron]", "Ag": "6 O at 2.34 Å [AgO₆ octahedron]", "Np": "6 O (2 at 1.92 and 4 at 2.13 Å) [NpO₆ octahedron, uneven bonds]", "O1": "2 Np at 2.13 Å (180° apart) and 4 K at 3.01 Å", "O2": "1 Np at 1.92 Å, 1 Ag at 2.34 Å and 4 K at 3.02 Å"}, "shortest_distances_of_other_pairs_Å": {"K–Ag": 3.69, "K–Np": 3.69}, "lowest_mixture_of_other_formulas": [{"formula": "K2Np2O7", "space_group": "Imma", "share_of_atoms": 0.55, "formation_energy_eV_per_atom": -2.816, "structure_is_from": "Alexandria"}, {"formula": "K2NpO4", "space_group": "I4/mmm", "share_of_atoms": 0.35, "formation_energy_eV_per_atom": -2.67, "structure_is_from": "the Materials Project"}, {"formula": "AgO", "space_group": "P2_1/c", "share_of_atoms": 0.1, "formation_energy_eV_per_atom": -0.23, "structure_is_from": "the Materials Project"}], "energy_above_that_mixture_meV_per_atom": 15}, "notes_on_the_results": {"notes": ["Through its 6 O, Ag shares corners with 6 Np. Through its 6 O, Np shares corners with 2 Ag and 4 Np (Np–O–Np 180°). That count leaves out K.", "The relaxed crystal is itself among the listed phases, one from Alexandria.", "Occupations of the f shells' natural orbitals, out of 1 for each spin, with U = 1 eV on Np: Np, majority 1.00, 0.51, 0.30 × 2, 0.16 × 2, 0.10 and minority 0.33, 0.22 × 2, 0.15 × 2, 0.10, 0.00. These 5f orbitals are found without spin–orbit coupling, which would mix them, so the real states are combinations of them.", "The electrons with a U may settle in several states, and this is the lowest that a search found in this cell.", "Its Fermi level lies about 0.2 eV below a gap of about 1.5 eV, with 2 holes between them for every 40 atoms. A functional without exact exchange, or a high symmetry, can spread out a carrier that the real crystal traps.", "The crystal comes out as a metal with its U, which suits insulators: a U favours moments, and an order of charges or orbitals that would open a gap can be missed."]}, "run_times": {"relaxation_and_ground_state": ["The learned potential PET-OMat, first guess at the structure, which DFT may not use (20 atoms): 11 s on 4 vCPUs (Intel Xeon).", "r²SCAN+U single point, 7 runs: from 23 s (20 atoms, 3×3×3 k-mesh, spin-polarised) to 73 s (40 atoms, 3×3×3 k-mesh, spin-polarised, light settings) on 4 vCPUs (Intel Xeon), summing to 4.8 min.", "r²SCAN+U single point, 7 runs (spin-polarised): from 16 s (40 atoms, 54 k-points, light settings) to 56 s (40 atoms, 128 k-points) on 16 vCPUs, summing to 3.8 min.", "r²SCAN+U search for the lowest filling of the orbitals, 2 runs (spin-polarised, light settings): 25 s (40 atoms, 4 k-points) and 2.2 min (20 atoms, 2×2×2 k-mesh) on 4 vCPUs (Intel Xeon).", "r²SCAN+U relaxation (20 atoms, 5×5×5 k-mesh, spin-polarised, 6 steps): 35 s on 16 vCPUs (AMD EPYC).", "r²SCAN+U single point with band energies (40 atoms, 128 k-points, bands at 36 k-points, spin-polarised): 1.7 min on 16 vCPUs (Intel Xeon).", "r²SCAN+U single point with density of states (40 atoms, 32 k-points, 256-point k-mesh for the density of states, spin-polarised): 42 s on 16 vCPUs (Intel Xeon).", "r²SCAN+U+SOC single point with density of states (40 atoms, 32 k-points, 256-point k-mesh for the density of states): 17 min on 32 vCPUs (Intel Xeon).", "Together these used 12 vCPU-hours."]}}